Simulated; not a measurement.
{"formula": "La6GaSn2", "space_group": "P-62m", "property": "magnetic ordering temperature, exchange couplings and magnons", "method": {"name": "r²SCAN linear response, with a classical Monte Carlo", "program": "The DFT code and UppASD 6.0.2"}, "notes": ["These values belong to the calculated collinear order, which may well not be the real one, and another order would have others.", "The spins are turned slightly, with all the electrons free to relax, and the energy is mapped on E = −Σ J e·e over pairs of unit vectors, so a positive J favours parallel spins.", "The Curie–Weiss temperature is much rougher than an ordering temperature, and can have the wrong sign where couplings compete.", "A coupling's neighbours are the number of such pairs that an atom of its first site has, on average.", "An element's sites are numbered as they come in the structure.", "The values leave out spin–orbit coupling.", "The remaining notes are on the crystal's structure and ground state.", "r²SCAN can give a metal moments that are too large, or that the real one lacks, and can choose the wrong order."], "caution": "Some of these results are doubtful; see the notes after them.", "structure": {"cell": {"a": 8.704, "c": 4.603}, "sites": [["La", "3f", 0.4133, 0, 0], ["La", "3g", 0.7538, 0, 0.5], ["Ga", "1a", 0, 0, 0], ["Sn", "2d", "1/3", "2/3", 0.5]], "relaxed_in": "r²SCAN", "starting_structure": "a calculated one from the Alexandria database"}, "values": {"curie_temperature_K": 491, "mean_field_temperature_K": 688, "curie_weiss_temperature_K": 674, "model_keeps_the_order": true, "magnon_bandwidth_meV": 726, "mean_spins_with_what_they_induce_μB": {"La1": 0.94, "La2": 0.72}, "chief_couplings": [{"pair": "La2–La2", "distance_Å": 3.71, "neighbours": 2, "J_meV": 16.0}, {"pair": "La1–La2", "distance_Å": 3.75, "neighbours": 2, "J_meV": 17.7}, {"pair": "La1–La2", "distance_Å": 3.89, "neighbours": 4, "J_meV": 30.1}, {"pair": "La1–La1", "distance_Å": 4.54, "neighbours": 4, "J_meV": 9.2}, {"pair": "La1–La1", "distance_Å": 4.6, "neighbours": 2, "J_meV": 16.8}, {"pair": "La1–La1", "distance_Å": 6.23, "neighbours": 2, "J_meV": -8.7}, {"pair": "La1–La1", "distance_Å": 6.47, "neighbours": 8, "J_meV": -2.9}]}, "ground_state": {"method": "r²SCAN", "program": "dft", "energy_above_hull_meV_per_atom": 0, "magnetic_order": "ferromagnetic"}, "notes_on_the_results": {"notes": ["No d or f shell in it has a moment of over 0.25 μB, so the model takes the atoms with the largest moments for its spins. Such moments needn't act as rigid spins, so its temperatures may be far off.", "In this calculation it is a metal.", "All of one atom's couplings add up to: La1 +185, La2 +171 meV. The model fades them out between 12 and 24 Å, and each sum is of the faded ones, though the chief couplings are given whole.", "In the model this order is stable against every small turn, so no spiral, canting or other order lies lower.", "Moments this small change their size as they turn, which the model leaves out, so the temperatures may be wrong by a factor of two or more.", "The magnons are from linear spin-wave theory without anisotropy, and the stiffness D of ħω = Dq² is 963 meV Å². That is an exchange stiffness A of 6.4 pJ/m. But the long waves depend too much on distant couplings for that to be given as a value. The higher magnons would be broadened by the electrons' spin flips. The model holds these small moments at a fixed size, so its magnons may be far off.", "The response is on a k-mesh of 324 points, with a smearing of 0.1 eV.", "A metal's distant couplings converge slowly. In our test on 142 metals of up to 16 atoms, by the force theorem, a k-mesh 1.5 times as fine, with the couplings faded out by 36 Å, changed the mean-field temperature by a median 1%. It changed those stiffnesses and magnon speeds that we would give as values by a median 3%, and one in ten by over 14%, and it reversed the order's stability against small turns in 9 of the metals.", "The remaining notes are on the crystal's structure and ground state.", "The crystal's relaxation began in space group Amm2 with 9 atoms in the primitive cell, and ended within 0.03 Å of the higher symmetry of space group P-62m."]}, "run_times": {"this_property": ["r²SCAN single point (9 atoms, 54 k-points, spin-polarised, light settings): 26 s on 4 vCPUs (AMD EPYC).", "r²SCAN single point with exchange couplings (9 atoms, 324 k-points, spin-polarised): 33 min on 16 vCPUs (Intel Xeon).", "UppASD, classical Heisenberg Monte Carlo temperature scan with the model's ground state and spin waves (6 spins and 3,549 couplings per cell, supercells of some thousands of spins): 10 min on 2 vCPUs (AMD EPYC).", "Together these used 9.1 vCPU-hours."]}}